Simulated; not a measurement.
{"formula": "RhGe13Si17P", "space_group": "Pm", "property": "plasma frequency and Fermi velocity", "method": {"name": "r²SCAN", "program": "The DFT code and BoltzTraP2 26.3.1", "known_error": "In our tests on 28 metals, its plasma frequencies missed the measured ones by 13% in the median and were mostly too high, most of all in the magnets Fe and FeSn, at 1.7 and 2.6 times the measured."}, "notes": ["BoltzTraP2 interpolated the bands from 234 irreducible k-points. The sums over the Fermi surface are at 300 K, without spin–orbit coupling. The plasma frequency is Drude's, unscreened. All electrons are taken to have one mean free path λ, which isn't calculated. Correlations that make electrons heavier are left out."], "caution": "Some of these results are doubtful; see the notes after them.", "structure": {"cell": {"a": 5.528, "b": 3.922, "c": 30.869, "beta": 90.03}, "sites": [["Rh", "1a", -0.0056, 0, 0.0004], ["Ge", "1a", 0.0384, 0, 0.6248], ["Ge", "1a", 0.0408, 0, 0.8806], ["Ge", "1a", 0.0502, 0, 0.1184], ["Ge", "1a", 0.2876, 0, 0.4353], ["Ge", "1a", 0.2886, 0, 0.6905], ["Ge", "1b", 0.5373, 0.5, 0.1841], ["Ge", "1b", 0.5317, 0.5, 0.9408], ["Ge", "1b", 0.5493, 0.5, 0.4352], ["Ge", "1b", 0.5486, 0.5, 0.6893], ["Ge", "1b", 0.7887, 0.5, 0.1194], ["Ge", "1b", 0.7979, 0.5, 0.2482], ["Ge", "1b", 0.7987, 0.5, 0.5008], ["Ge", "1b", 0.799, 0.5, 0.7548], ["Si", "1a", 0.0397, 0, 0.3711], ["Si", "1a", 0.049, 0, 0.5002], ["Si", "1a", 0.0488, 0, 0.2471], ["Si", "1a", 0.0486, 0, 0.7553], ["Si", "1a", 0.2782, 0, 0.9469], ["Si", "1a", 0.2884, 0, 0.184], ["Si", "1a", 0.2908, 0, 0.0526], ["Si", "1a", 0.2966, 0, 0.3097], ["Si", "1a", 0.2981, 0, 0.5622], ["Si", "1a", 0.2985, 0, 0.8171], ["Si", "1b", 0.5392, 0.5, 0.5632], ["Si", "1b", 0.5398, 0.5, 0.3107], ["Si", "1b", 0.5352, 0.5, 0.0566], ["Si", "1b", 0.5397, 0.5, 0.8172], ["Si", "1b", 0.7886, 0.5, 0.6249], ["Si", "1b", 0.7898, 0.5, 0.8785], ["Si", "1b", 0.7972, 0.5, 0.3715], ["P", "1b", 0.7979, 0.5, 0.0002]], "relaxed_in": "r²SCAN", "starting_structure": "a calculated one from the Open Quantum Materials Database"}, "values": {"plasma_frequency_eV": 1.51, "rms_fermi_velocity_1e5_m_per_s": 6.37, "resistivity_times_mean_free_path_1e-16_ohm_m2": 147, "lowest_plasma_frequency_eV": 0.02, "highest_plasma_frequency_eV": 2.3, "resistivity_times_mean_free_path_along_best_axis_1e-16_ohm_m2": 66.6, "resistivity_times_mean_free_path_along_worst_axis_1e-16_ohm_m2": null}, "ground_state": {"method": "r²SCAN", "program": "dft", "energy_above_hull_meV_per_atom": 59, "magnetic_order": "none"}, "notes_on_the_results": {"notes": ["The plasma frequency is 2.30 eV along b, 1.24 along a and 0.02 along c, with a root mean square of 1.51. On their own k-mesh, these sums have 0.045 states per eV and atom at the Fermi level.", "The resistivity times λ is 66.6 × 10⁻¹⁶ Ω m² along b, 185 along a and over 100000 along c, with a harmonic mean of 147. A product of over 999 isn't given as a value, since it is only rough, and the k-mesh's noise can make it far too low.", "A plasma frequency under 0.2 eV may be mostly the k-mesh's noise."]}, "run_times": {"this_property": ["r²SCAN single point with band energies, 5 runs (32 atoms, 70 k-points): from 47 s (bands at 35 k-points) to 3.6 min (bands at 320 k-points) on 16 vCPUs (AMD EPYC), summing to 11 min.", "BoltzTraP2, band interpolation and Boltzmann transport, 3 runs (32 atoms): from 2 s (6 bands, 35 irreducible k-points) to 3 s (7 bands, 234 irreducible k-points) on 4 vCPUs (AMD EPYC), summing to 8 s.", "Together these used 3.0 vCPU-hours."]}}